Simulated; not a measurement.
{"formula": "Rb2CuFeSe4", "space_group": "Fddd", "property": "Bader charges", "method": {"name": "r²SCAN+rVV10, with Bader's analysis of the density", "program": "our DFT code", "known_error": "In our tests on over 100 crystals, our DFT code's and VASP's mean charges of an element differed by 0.01 e in the median, and by about 0.3 e at most, in perchlorates, where our DFT code's match a calculation with all the electrons."}, "notes": ["A Bader charge is not an oxidation state: in a salt it's usually smaller, and in an alloy it also counts how the atoms share the space.", "Our own script averages the atoms' charges, and gives any maximum of the density on a bond between two like atoms of a non-metal or metalloid to those atoms.", "Electrons between the atoms, as in an electride, count as an atom's unless the density has a maximum there.", "The remaining notes are on the crystal's structure and ground state.", "Without a U, r²SCAN+rVV10 can turn an insulating sulfide or selenide with moments into a metal, as r²SCAN did GaV₄S₈ in our tests, though most such metals had no gap in HSE06 either.", "r²SCAN+rVV10 can give a metal moments that are too large, or that the real one lacks, and can choose the wrong order."], "values": {"mean_charges_e": {"Rb": 0.8, "Cu": 0.45, "Fe": 0.89, "Se": -0.74}, "mean_basin_volumes_Å3": {"Rb": 27.0, "Cu": 14.1, "Fe": 12.4, "Se": 34.8}}, "structure": {"origin_choice": 2, "cell": {"a": 5.694, "b": 13.43, "c": 22.968}, "sites": [["Rb", "16g", 0.125, 0.125, 0.4415], ["Cu", "8a", 0.125, 0.125, 0.125], ["Fe", "8b", 0.125, 0.125, 0.625], ["Se", "32h", 0.1149, 0.2785, 0.9336]], "relaxed_in": "r²SCAN+rVV10", "starting_structure": "a calculated one from the Alexandria database"}, "ground_state": {"method": "r²SCAN+rVV10", "program": "our DFT code", "energy_above_hull_meV_per_atom": 71, "magnetic_order": "ferromagnetic"}, "run_times": {"this_property": ["Our DFT code, r²SCAN+rVV10 single point with Bader charges (16 atoms, 225 k-points, spin-polarised): 2.7 min on 16 vCPUs (Intel Xeon)."]}}